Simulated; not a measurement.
{"formula": "Y5Ru2In2", "space_group": "Cmce", "property": "optical response and colour of a metal", "method": {"name": "r²SCAN", "program": "dft", "known_error": "In our tests on 21 metals, its reflectance near 633 nm missed the measured one by 4 percentage points in the median, but by 19 to 28 in copper, TiN and AuAl₂, and in an earlier test by 38 in VN."}, "notes": ["The spectrum is that of independent particles, without local fields or spin–orbit coupling. The free electrons' damping isn't calculated, but taken as 0.1 eV. The transitions between bands are smeared by 0.1 eV, and their lifetimes, which would smooth peaks and dips, are left out.", "A reflectance is a flat surface's at normal incidence, and the colour is that of its mirror reflection in daylight. They and ε are means over polarisations. The film is free-standing and has that mean ε, and the sunlight is AM1.5G. The sphere is far smaller than the wavelength, and a value for a range is a mean over photon energy. The dip is the lowest clear local minimum from 390 to 750 nm, and its place is only rough.", "The lowest plasmon is taken as the first energy at which ε₁ rises through zero with an ε₂ under 2, or under 5 if that zero is sharp. The strongest peak of energy loss can lie far higher. Over 8 eV ε₁ often grazes zero, so the plasmon can be many eV wide, and another zero could have counted. Its energy hasn't been tested against measurement."], "values": {"unscreened_plasma_energy_of_free_electrons_eV": 2.23, "least_unscreened_plasma_energy_over_polarisations_eV": 1.61, "polarisation_of_plasmon_and_onset": "along c", "lowest_plasmon_eV": 12.48, "interband_onset_eV": null, "reflectance_percent": {"450 nm": 50, "550 nm": 54, "633 nm": 58, "650 nm": 59}, "permittivity_at_633_nm": {"ε1": -5.5, "ε2": 17}, "dip_in_reflectance": {"wavelength_nm": 450, "reflectance_percent": 50}, "interband_ε2": {"0.5 eV": 87, "0.75 eV": 62, "1 eV": 42, "1.25 eV": 36, "1.5 eV": 28, "2 eV": 17, "3 eV": 15, "5 eV": 4.8}, "plasmonic_quality_−ε1/ε2_at_633_nm": 0.31, "colour_CIELAB": {"L*": 79, "a*": 1, "b*": 3, "C*": 4}, "sunlight_absorbed_by_an_opaque_piece_percent": 39, "daylight_through_a_10_nm_film_percent": 27, "width_of_hyperbolic_range_eV": 0.0, "absorption_of_a_small_sphere_in_water_um2_per_um3": {"400 to 700 nm": 16, "700 to 1350 nm": 4.5}, "mean_interband_ε2_from_800_to_2500_nm": 48}, "structure": {"cell": {"a": 16.473, "b": 7.459, "c": 7.531}, "sites": [["Y", "4a", 0, 0, 0], ["Y", "16g", 0.12, 0.1847, 0.3178], ["Ru", "8f", 0, 0.1135, 0.6183], ["In", "8d", 0.2255, 0, 0]], "relaxed_in": "r²SCAN", "starting_structure": "a calculated one from the Alexandria database"}, "ground_state": {"method": "r²SCAN", "program": "dft", "energy_above_hull_meV_per_atom": 86, "magnetic_order": "none"}, "notes_on_the_results": {"notes": ["The free electrons' plasma energy is 2.23 eV (1.6 along a, 2.4 along b and 2.5 along c). The plasmon is given for light polarised along c, where the crystal conducts best. With the transitions between bands, the lowest plasmon lies at 12.48 eV, where that polarisation's ε₁ rises through zero and ε₂, with the free electrons' part, is 0.72.", "For light polarised along c, the ε₂ of the transitions between bands is already over 1 at 0.3 eV, the lowest energy that is looked at, so no onset is given. A clear window, in which it stays under 1 just above the plasmon, is looked for only where the plasmon lies under 5 eV.", "At 633 nm, by axis, ε is 0.75 + 16i along a, −8.4 + 18i along b and −8.7 + 18i along c. Depending on the polarisation, it reflects 49% along a, 63% along b and 63% along c, a contrast of 14 points.", "The absorption of a small sphere of it in water has no strong, clear peak between 0.5 and 5 eV, but rises to 104 μm² per μm³ by 5 eV. The sphere's plasmon needs ε₁ near −3.5 and a small ε₂.", "From 0.3 eV, the lowest energy that is looked at, to 1.48 eV, ε₁ is negative for one polarisation and positive for another, and that is the widest of several such stretches. But to count as hyperbolic it has to be larger in size than ε₂ in both, and no such range is 0.05 eV wide. Within that stretch it comes nearest at 1.08 eV, where ε is 10 + 31i along a, −14 + 42i along b and −9.7 + 47i along c."]}, "run_times": {"this_property": ["r²SCAN single point with independent-particle optics (18 atoms, 144 k-points, 36-point k-mesh for the optics, 311 bands, k·p interpolation between the k-points): 94 s on 16 vCPUs (Intel Xeon)."]}}